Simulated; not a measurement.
{"material": "amorphous Si₃₀Ge₂₀Se₃₁Te₁₉", "family": "selector and phase-change alloys", "design": {"base": "Ge", "second": "Si", "second_percent": 30, "third": "Te", "third_percent": 19, "fourth": "Se", "fourth_percent": 31}, "nominal_atomic_percent": {"Ge": 20.0, "Se": 31.0, "Si": 30.0, "Te": 19.0}, "method": "One cell of this glass, which learned potentials quenched from the melt and DFT then relaxed. One cell's values scatter about the glass's. The melts were cooled under a load, which was chosen to bring six trial glasses near their measured densities. So fast a quench leaves more disorder than a real glass has, and the composition may really crystallise or unmix. VASP then calculated the cells in r²SCAN+rVV10 at one k-point, without spin. A learned potential proposes how the ions follow a strain or a field, and directions in which it slides are pinned. That can leave one cell's modulus a fifth too high. The moduli are Voigt's averages, an upper bound. Neighbours are counted within 0.4 Å of the sum of their covalent radii but not across four-membered rings, and their means are over the atoms. The mean bond length averages each kind of bond's median. The formation energy is from the elements' crystals and molecules, with no correction. The electrons' responses are plain r²SCAN's. The spectrum is of independent electrons on a finer mesh, with the empty bands raised by HSE06's shift. Tauc's line is fitted where α is 100,000 to 400,000 per cm. The index is at 1550 nm, from that spectrum alone. The index leaves out the defects' absorption, below the Tauc gap or under 0.25 eV in r²SCAN. A nearly gapless cell's index can be a fifth from the others'.", "check_against_measurements": {"summary": "Against measurements on chalcogenide films and glasses, this method's mean error, and its root-mean-square error in a change, were: density 3% low and 4% (32 cases, and 1 with no value); Young's modulus 14% low and 20% (32 cases); index 7% high and 11% (18 cases); dielectric constant κ 4% high and 24% (8 cases, and 2 with no value); Tauc gap 22% low and 29% (27 cases). Over amorphous materials of all sorts, they were 1% high and 2% for 50 bond lengths, and 1% high and 13% for 53 coordination numbers. Between like materials the Tauc gap did no better than predicting no change. There were too few cases to judge dielectric constant κ. No formation energy or thermal conductivity was compared.", "properties": {"density": {"bar": "met", "least_change_taken_as_resolved": "10%"}, "Young's modulus": {"bar": "missed, with an error in a change of 20%, against a bar of 13% and 44% for predicting no change", "least_change_taken_as_resolved": "22%"}, "refractive index": {"bar": "missed, with an error in a change of 11%, against a bar of 3.5% and 22% for predicting no change", "least_change_taken_as_resolved": "13%"}, "mean bond length": {"bar": "missed, with an error in a change of 2.7% among films, against a bar of 2% and 22% for predicting no change", "least_change_taken_as_resolved": "4%"}, "mean coordination number": {"bar": "missed, with an error in a change of 13% (15% among films), against a bar of 10% and 69% for predicting no change", "least_change_taken_as_resolved": "17%"}}, "failed": {"Tauc gap, between like materials": "an error in a change of 29%, against a bar of 9% and 24% for predicting no change"}}, "atoms_in_the_cell": {"Ge": 20, "Se": 31, "Si": 30, "Te": 19}, "density_g_per_cm3": 4.114, "youngs_modulus_gpa": 26.881, "mean_coordination": 3.0, "mean_bond_length_angstrom": 2.47, "formation_energy_ev_per_atom": -0.108, "refractive_index": 3.057, "tauc_gap_ev": 1.396, "bulk_modulus_gpa": 20.984, "shear_modulus_gpa": 10.447, "hse06_gap_between_levels_at_gamma_ev": 0.909, "failures": ["It gave no response to a field. Its ε∞ was very uneven or far too large, as a level in the gap can make it, and is left out."], "structure_from_the_learned_potential": {"cubic_cell_side_angstrom": 14.253, "positions_angstrom": {"Ge": [[0.486, 0.108, 7.897], [8.475, 4.448, 13.298], [4.711, 5.64, 1.565], [3.279, 13.216, 14.05], [5.086, 6.013, 11.064], [0.577, 7.887, 0.71], [4.548, 11.096, 8.696], [5.098, 1.588, 6.826], [8.865, 4.658, 1.506], [0.41, 7.474, 11.408], [11.156, 4.784, 2.653], [13.023, 4.817, 8.863], [11.605, 6.388, 12.913], [7.816, 13.497, 6.549], [6.96, 5.528, 2.736], [0.712, 7.462, 3.195], [2.196, 11.788, 5.203], [0.48, 10.028, 8.304], [2.751, 2.885, 0.118], [0.002, 9.897, 12.086]], "Se": [[7.139, 4.418, 4.879], [7.287, 12.872, 1.344], [11.511, 13.513, 10.026], [8.982, 10.843, 13.285], [9.461, 10.168, 2.677], [4.624, 0.995, 14.146], [0.564, 6.974, 6.289], [3.676, 4.42, 5.855], [0.607, 4.194, 3.558], [9.632, 0.388, 13.214], [9.28, 6.983, 6.578], [6.622, 9.232, 7.525], [10.123, 13.967, 5.851], [1.006, 1.448, 1.064], [9.418, 9.164, 10.05], [10.609, 2.92, 10.796], [7.089, 12.649, 9.957], [7.564, 1.466, 7.832], [8.415, 2.306, 1.909], [4.71, 7.689, 4.512], [3.181, 12.53, 2.075], [2.153, 9.628, 0.142], [6.136, 11.169, 4.424], [4.072, 3.222, 2.363], [12.75, 10.173, 9.928], [4.22, 13.325, 7.302], [2.369, 1.143, 4.831], [10.28, 3.438, 6.945], [3.211, 9.938, 6.753], [4.595, 11.547, 12.848], [6.662, 2.139, 11.224]], "Si": [[3.024, 0.936, 10.566], [6.606, 7.846, 3.188], [8.034, 7.553, 10.922], [5.027, 0.717, 11.875], [9.974, 0.725, 10.939], [6.192, 12.987, 12.063], [12.23, 4.541, 6.566], [11.482, 8.251, 9.526], [0.838, 0.836, 11.542], [10.057, 1.889, 5.232], [8.575, 9.126, 6.256], [12.555, 6.463, 10.629], [2.575, 13.712, 8.851], [0.912, 5.612, 8.142], [8.036, 2.458, 4.13], [7.815, 0.6, 9.939], [11.217, 8.092, 7.184], [2.15, 3.733, 7.467], [2.636, 3.311, 4.137], [1.369, 11.243, 1.537], [13.403, 0.558, 9.837], [0.918, 1.961, 6.434], [8.084, 12.954, 13.456], [7.913, 10.663, 1.046], [5.224, 9.523, 5.717], [7.817, 9.581, 4.115], [12.811, 2.812, 10.143], [12.568, 6.751, 5.849], [13.559, 3.13, 5.175], [1.02, 14.117, 13.702]], "Te": [[2.038, 11.531, 10.052], [12.475, 8.772, 13.856], [10.657, 10.499, 6.596], [6.421, 0.526, 4.526], [13.665, 12.451, 0.437], [12.217, 7.393, 3.417], [0.413, 10.229, 3.636], [7.492, 5.448, 9.791], [0.259, 3.251, 11.954], [12.309, 4.48, 0.287], [5.871, 8.658, 11.373], [1.663, 6.203, 13.343], [14.064, 12.257, 6.531], [3.712, 3.117, 9.398], [2.224, 7.261, 9.531], [6.046, 8.934, 0.973], [5.768, 4.692, 13.511], [9.043, 7.099, 13.295], [12.031, 1.823, 3.635]]}}, "structure_relaxed_by_dft": {"cubic_cell_side_angstrom": 14.25, "positions_angstrom": {"Ge": [[0.528, 0.132, 7.904], [8.456, 4.56, 13.309], [4.615, 5.649, 1.595], [3.308, 13.323, 14.083], [5.047, 6.101, 11.04], [0.476, 8.072, 0.754], [4.65, 11.009, 8.703], [5.095, 1.578, 6.819], [8.914, 4.731, 1.519], [0.068, 7.298, 11.511], [11.161, 4.72, 2.746], [12.896, 4.846, 8.691], [11.584, 6.501, 13.131], [7.74, 13.445, 6.508], [6.917, 5.522, 2.679], [0.752, 7.573, 3.183], [2.214, 11.838, 5.195], [0.539, 9.777, 8.345], [2.79, 3.022, 0.177], [14.156, 9.763, 12.097]], "Se": [[7.212, 4.403, 4.858], [7.376, 12.914, 1.394], [11.547, 13.535, 9.954], [8.901, 10.853, 13.238], [9.47, 10.129, 2.648], [4.662, 1.107, 14.118], [0.597, 6.906, 6.236], [3.703, 4.466, 5.883], [0.673, 4.162, 3.515], [9.683, 0.403, 13.185], [9.326, 6.857, 6.542], [6.641, 9.026, 7.462], [10.023, 13.793, 5.678], [1.001, 1.569, 1.067], [9.433, 9.142, 9.996], [10.64, 2.944, 10.882], [7.138, 12.671, 10.015], [7.596, 1.449, 7.809], [8.34, 2.344, 1.831], [4.632, 7.739, 4.392], [3.171, 12.619, 2.116], [2.209, 9.672, 0.195], [6.211, 11.152, 4.473], [4.153, 3.205, 2.41], [12.77, 9.998, 9.936], [4.282, 13.314, 7.296], [2.453, 1.158, 4.912], [10.419, 3.182, 6.885], [3.259, 9.91, 6.773], [4.609, 11.621, 12.881], [6.72, 2.183, 11.264]], "Si": [[3.05, 0.918, 10.528], [6.582, 7.841, 3.135], [8.043, 7.621, 10.984], [5.046, 0.764, 11.853], [10.021, 0.748, 10.904], [6.214, 13.051, 12.102], [12.273, 4.423, 6.386], [11.452, 8.062, 9.597], [0.873, 0.902, 11.538], [10.093, 1.728, 5.099], [8.631, 8.999, 6.221], [12.25, 6.166, 10.763], [2.621, 13.647, 8.827], [0.823, 5.605, 8.137], [8.055, 2.432, 4.058], [7.845, 0.644, 9.933], [11.259, 7.93, 7.25], [2.156, 3.779, 7.485], [2.69, 3.318, 4.164], [1.385, 11.32, 1.512], [13.426, 0.618, 9.839], [0.944, 2.004, 6.453], [8.109, 13.012, 13.481], [7.908, 10.687, 1.047], [5.235, 9.479, 5.692], [7.848, 9.519, 4.105], [12.793, 2.87, 10.034], [12.588, 6.682, 5.805], [13.593, 3.022, 5.057], [1.063, 14.235, 13.715]], "Te": [[2.093, 11.449, 10.051], [12.455, 9.134, 14.152], [10.722, 10.344, 6.638], [6.368, 0.547, 4.512], [13.704, 12.517, 0.314], [12.255, 7.402, 3.398], [0.385, 10.304, 3.629], [7.473, 5.518, 9.833], [0.295, 3.333, 11.817], [12.109, 4.314, 0.273], [5.819, 8.751, 11.298], [1.443, 6.199, 13.468], [14.101, 12.334, 6.477], [3.711, 3.122, 9.423], [1.961, 7.351, 9.638], [5.955, 9.075, 1.005], [5.698, 4.813, 13.502], [8.94, 7.219, 13.383], [12.149, 1.556, 3.596]]}}, "run_times": ["melt and quench on a learned NEP in LAMMPS, and an anneal on PET-MAD-S 1.6, 6 runs (100 atoms): 783 to 899 s each on 4 vCPUs (Intel Xeon).", "r²SCAN+rVV10 relaxation in VASP, 6 runs (100 atoms): 367 to 1,435 s each on 16 vCPUs (AMD EPYC, Intel Xeon).", "r²SCAN response to a field in VASP, with no result, 2 runs: 96 to 2,701 s each on 16 vCPUs (AMD EPYC, Intel Xeon).", "r²SCAN+rVV10 elastic constants in VASP, 6 runs (100 atoms): 632 to 953 s each on 16 vCPUs (AMD EPYC, Intel Xeon).", "HSE06 levels in VASP, 4 runs (100 atoms): 135 to 361 s each on 16 vCPUs (AMD EPYC, Intel Xeon).", "r²SCAN optical spectrum in VASP, 4 runs (100 atoms): 414 to 657 s each on 16 vCPUs (AMD EPYC, Intel Xeon).", "r²SCAN response to a field in VASP, 2 runs (100 atoms): 1,214 to 2,034 s each on 16 vCPUs (AMD EPYC, Intel Xeon).", "r²SCAN+rVV10 force constants in VASP, 2 runs (100 atoms): 316 to 404 s each on 16 vCPUs (Intel Xeon)."]}